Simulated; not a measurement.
{"formula": "Y4PdTe", "space_group": "Pnma", "property": "magnetic ground state among collinear orders", "method": {"name": "r²SCAN", "program": "dft", "known_error": "On metals with no moment on V to Ni or in an f shell in our tests, it told rightly whether a magnet has a net moment or is an antiferromagnet in 4 of 7, gave moments to 7 of 18 that have no magnetic order, and made weak magnets' moments several times too large. Its competing phases and elements may have used any of our builds. Put on one zero, their energies agreed within 0.13 meV per atom in nine of ten, but about one magnetic run in fifty ended in another state."}, "notes": ["The moments are spins alone, and a site's is that within a sphere whose radius is about 0.4 of its atom's shortest bond.", "A label such as Y1 counts that element's sites, in the structure's order.", "The values with spin–orbit coupling rest on a further run, with no atom moved and the spins started along c. All the others leave it out.", "r²SCAN can give a metal moments that are too large, or that the real one lacks, and can choose the wrong order."], "caution": "Some of these results are doubtful; see the notes after them.", "values": {"magnetic_order": "ferromagnetic", "kind_of_order_is_decided_in_this_method": false, "net_moment_μB_per_formula_unit": 1.59, "magnetisation_T": 0.11, "site_moments_μB": {"Y1": 0.06, "Y2": 0.21, "Y3": 0.13, "Y4": 0.15, "Pd": 0.08}, "spin_polarisation_at_fermi_level_percent": -4, "with_spin_orbit": {"sizes_of_spin_moments_μB": {"Y": {"from": 0.06, "to": 0.2}}, "net_spin_moment_μB_per_formula_unit": 1.5}, "without_it_on_the_same_k_points": {"sizes_of_spin_moments_μB": {"Y": {"from": 0.06, "to": 0.2}}, "net_spin_moment_μB_per_formula_unit": 1.51}, "list_of_orders": [{"order": "parallel spins", "energy_meV_per_magnetic_atom": 0}, {"order": "spins opposed in none of the Y2–Y2 pairs at 3.64 Å, none at 6.84 Å and all at 8.68 Å", "energy_meV_per_magnetic_atom": 1.9}, {"order": "spins opposed in none of the Y2–Y2 pairs at 3.64 Å, all at 6.84 Å and half at 8.68 Å", "energy_meV_per_magnetic_atom": 2.6}, {"order": "weak moments (0.1 μB on Y)", "energy_meV_per_magnetic_atom": 15.9}]}, "structure": {"cell": {"a": 8.415, "b": 3.998, "c": 19.355}, "sites": [["Y", "4c", -0.0079, 0.25, 0.0698], ["Y", "4c", 0.3682, 0.25, 0.9462], ["Y", "4c", 0.3466, 0.25, 0.1477], ["Y", "4c", 0.4749, 0.25, 0.7178], ["Pd", "4c", 0.2615, 0.25, 0.5512], ["Te", "4c", 0.2271, 0.25, 0.3117]], "relaxed_in": "r²SCAN", "starting_structure": "a calculated one from the Alexandria database"}, "ground_state": {"method": "r²SCAN", "program": "dft", "energy_above_hull_meV_per_atom": 35}, "notes_on_the_results": {"notes": ["By their coarse meshes of k-points, the list's energies can be several meV off.", "The polarisation is averaged over about 0.1 eV, and is negative since it favours the minority spin.", "The magnetic order is undecided, since the lowest states are too close to rank with confidence. One of them has opposed spins and no net moment, and the values are for another. The pairs that Te bridges at over 140° are Y–Te–Y at 6.20 Å (142°) and 6.37 Å (144°).", "This is the lowest state found from 11 collinear starts. The list's distances and energies, per magnetic atom, are from rougher runs with fewer k-points, on the structure relaxed from parallel spins. With the two compared states relaxed and with the full k-points, the best other state lies 2.2 meV per magnetic atom higher. The list leaves out the state without moments, which lies at +34. The atoms that count as magnetic here are 3/4 of the Y."]}}